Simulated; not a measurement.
{"formula": "Fr5HF4", "space_group": "I4/m", "property": "spin–orbit splittings at the band edges", "method": {"name": "r²SCAN with spin–orbit coupling", "program": "dft", "known_error": "In our tests on 11 semiconductors with no atom heavier than tellurium, r²SCAN's split-off energies were typically 5% under the measured ones (in Carrier and Wei, arXiv:cond-mat/0403409), while its gaps are usually too narrow, and its spin splittings have had only one test against measurement (Sakano et al., arXiv:1205.3005)."}, "notes": ["The bands, and so the gap, were made self-consistent with spin–orbit coupling, with no atom moved.", "The crystal has an inversion, which with time reversal keeps every level twofold, so no band's spins are split.", "Coordinates of k are in the reciprocal axes of the conventional cell.", "The remaining notes are on the crystal's structure and ground state.", "Nearly all the compounds of Fr from which the hull is built are copies of like elements' compounds, so a missing competing phase is likelier than usual.", "The gap in r²SCAN+rVV10 is typically 20 to 30% too narrow, by our tests."], "values": {"r²SCAN_gap_without_the_coupling_eV": 3.29, "r²SCAN_gap_with_the_coupling_eV": 3.26, "valence_top_at": "zone-boundary point k = (0.5, 0.5, 0.5)", "conduction_bottom_at": "Γ", "valence_spin_splitting_meV": 0, "valence_spin_splitting_coefficient_α_eV_Å": 0, "conduction_spin_splitting_meV": 0, "conduction_spin_splitting_coefficient_α_eV_Å": 0}, "structure": {"cell": {"a": 9.706, "c": 6.138}, "sites": [["Fr", "2a", 0, 0, 0], ["Fr", "8h", 0.194, 0.3966, 0], ["H", "2b", 0, 0, 0.5], ["F", "8h", 0.1031, 0.7004, 0]], "relaxed_in": "r²SCAN+rVV10", "starting_structure": "a guess, made by putting other elements into another crystal's structure, with its cell estimated from like compounds, by learned potentials and a fit to DFT's volumes"}, "ground_state": {"method": "r²SCAN+rVV10", "program": "dft", "energy_above_hull_meV_per_atom": 1, "magnetic_order": "none"}, "notes_on_the_results": {"notes": ["Without the coupling, neither edge is a threefold level that lies clear of the other bands, so no split-off energy is given."]}, "run_times": {"this_property": ["r²SCAN single point, 2 runs (10 atoms): 8 s (32 k-points) and 13 s (160 k-points) on 4 vCPUs (AMD EPYC).", "r²SCAN single point with band energies, 2 runs (10 atoms, 32 k-points): 13 s (bands at 29 k-points) and 16 s (bands at 46 k-points) on 4 vCPUs (AMD EPYC).", "r²SCAN+SOC single point with band energies (10 atoms, 32 k-points, with a search for the band edges over many further k-points): 1.9 min on 16 vCPUs (AMD EPYC).", "Together these used 33 vCPU-minutes."]}}